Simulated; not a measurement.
{"material": "amorphous SiO₂/largely crystalline HfO₂ with an oxide layer of 75% Pr and 25% Sc", "family": "dipole layers between amorphous silica and largely crystalline hafnia", "design": {"dopant": "Pr", "codopant": "Sc", "share": 25}, "added_cations_1e14_per_cm2": {"Pr": 5.44, "Sc": 1.81}, "method": "Learned potentials made this structure. NEP89 quenched the two films, and PET-MAD relaxed them, and then, with every mass set to 25 u, melted the middle of the stack at 5000 K, held it at 3200 K for 4.5 ps, cooled it to 1400 K in 9 ps and then to 100 K, and relaxed it. r²SCAN in our DFT code at 500 eV (PAW, Γ point, dipole correction) then relaxed it for up to 12 steps, towards 0.12 eV/Å. Atoms tagged 0 stayed where the potentials put them, and those tagged 2 moved as one body. The undoped stacks' and crystalline oxides' values were calculated beforehand in our DFT code, with the same PAW files. A threshold shift is the vacuum step of a blank, which is the same stack with a layer of HfO₂, less this stack's. The learned potential is poor for open 4f shells, so it melted La in place of Pr, and only the DFT relaxation tells the two apart. There Pr is trivalent, with its 4f electrons held in the core, so their levels are left out of the gap.", "check_against_measurements": "This method missed its check: for six elements, differences between mean shifts were 0.32 V off, where 0.25 was allowed and predicting no change gives 0.44. That supports a large change's direction, and not its size. The other quantities are unchecked. No measured shift was compared for Pr. Measured with Sc alone, in other stacks: −0.05 V for a whole film of its oxide, with fixed charge taken out (Adachi et al., ECS Transactions 11(4), 157, 2007).", "limits": "There is no silicon channel, gate metal or fixed charge, and the layer was put at the interface by hand. The potentials have no explicit long-range electrostatics. PET-MAD's energies favour large dipoles more than r²SCAN's do, so it probably exaggerates differences between layers. The slab's free faces can set its gap. The melt's height is fixed by an assumed volume for each oxide, which the added thickness mostly repeats.", "note": "This is one small glass. Its step scatters from glass to glass by 0.6 to 1.2 V, depending on the layer, so only the mean of many is a prediction. A state's shares are as our DFT code divides it among the atoms, and another division would give other shares.", "caution": "Some of these results are doubtful; see the notes after them.", "zero_of_the_shifts": "The blank only adds HfO₂ to HfO₂, which should shift nothing, yet its vacuum step lies 0.26 ± 0.05 V from that of the stack with no layer, for an unknown cause. So the zero of these shifts is unsure by about that much, and those from the blank were mostly more negative than the measured ones.", "threshold_shift_of_all_cells_V": {"mean": -0.651, "standard_error": 0.072, "cells": 128, "mean_from_the_stack_with_no_layer": -0.387}, "r2SCAN": {"vacuum_step_hafnia_less_silica_eV": -1.123, "slab_gap_eV": 4.441, "highest_filled_state_shares": {"Si": 0.02, "O": 0.94, "Hf": 0.01, "Pr": 0.03, "Sc": 0.0}, "lowest_empty_state_shares": {"Si": 0.02, "O": 0.48, "Hf": 0.06, "Pr": 0.43, "Sc": 0.02}, "threshold_shift_V": -0.709, "largest_force_left_eV_per_angstrom": 0.06, "dopants": {"Pr": {"effective_coordination_number": 5.12, "oxygen_bond_angstrom": 2.391, "share_of_its_oxygens_on_Si": 0.75, "share_of_its_oxygens_on_Hf": 0.38}, "Sc": {"effective_coordination_number": 4.29, "oxygen_bond_angstrom": 2.037, "share_of_its_oxygens_on_Si": 0.56, "share_of_its_oxygens_on_Hf": 0.33}}, "Si_O_Si_bridges": 38, "oxygens_on_one_Si": 20, "O_O_bonds": 0}, "structure_from_the_learned_potentials": {"cell_angstrom": [10.5, 10.5, 29.0], "elements": "Si O O O O Si O Si O O O O O O O O Si O O O O Si Si O Si Si Si Si O O O O O O O O O Si O O O Si Si O O O Si O Si Si Si Si O O Si O O O O O O O Si Si O O Si Si O Si O O Hf O O O Hf O O Hf O Hf Hf Hf O O O Hf Hf Hf O O O O O O O O O O O Hf O Hf Hf O O O Hf Hf O Hf O Hf O O O O O Hf Hf O O O O O Hf O O O O Hf Hf O Hf O O O O O O O Hf Hf Pr Pr O Sc O O O Pr O O O O Sc O O O Pr Pr Pr O", "tags": "11111001100110100000000001110111011111111100100110011011011010110000000121211111112121121212121212212222112111111121222221222111221221112222122211111111111111111111", "positions_angstrom": [[1.65, 9.634, 11.314], [8.062, 2.925, 16.268], [9.059, 0.096, 14.084], [2.101, 8.074, 11.044], [4.209, 0.126, 10.254], [8.188, 0.898, 6.665], [1.486, 5.811, 5.016], [4.349, 10.338, 11.857], [10.278, 6.91, 10.933], [5.612, 6.841, 7.012], [10.018, 4.666, 8.275], [9.008, 3.672, 10.67], [6.075, 6.436, 16.343], [2.063, 1.444, 7.636], [8.596, 8.804, 10.357], [3.98, 1.221, 5.687], [5.26, 0.381, 6.258], [0.76, 6.857, 7.331], [5.217, 0.581, 7.858], [10.128, 4.132, 5.769], [8.543, 2.496, 6.991], [6.962, 6.324, 7.811], [1.515, 7.2, 5.925], [6.756, 0.891, 5.853], [4.861, 9.972, 8.966], [1.331, 6.653, 10.915], [10.227, 2.576, 10.703], [3.305, 0.843, 16.609], [9.312, 0.175, 5.69], [2.78, 10.337, 12.24], [1.158, 3.288, 11.079], [3.798, 4.15, 11.058], [3.102, 7.544, 6.139], [0.335, 9.737, 12.243], [5.195, 0.994, 12.574], [4.945, 8.847, 12.158], [6.246, 9.353, 9.55], [10.269, 0.552, 13.08], [1.509, 10.328, 9.853], [10.452, 1.76, 9.27], [6.322, 5.561, 9.058], [9.159, 4.139, 16.558], [1.259, 4.335, 5.729], [4.125, 8.691, 8.273], [1.688, 5.847, 9.541], [7.865, 5.227, 6.945], [2.407, 1.551, 6.005], [8.75, 7.863, 12.908], [2.355, 4.103, 11.82], [0.943, 5.465, 8.152], [9.067, 4.085, 7.024], [7.747, 9.131, 8.998], [4.586, 0.636, 15.734], [0.387, 9.993, 7.555], [8.844, 7.513, 11.367], [0.796, 1.237, 14.109], [1.448, 0.438, 5.31], [9.801, 1.556, 11.88], [6.473, 4.129, 11.752], [7.754, 7.709, 8.244], [2.855, 3.512, 13.254], [8.077, 10.421, 8.01], [8.074, 4.588, 11.668], [5.311, 8.14, 13.62], [0.643, 8.482, 5.372], [5.111, 9.277, 5.933], [0.287, 9.986, 5.932], [4.492, 8.036, 6.817], [2.027, 2.975, 5.272], [0.948, 0.635, 8.556], [1.867, 4.512, 7.232], [6.478, 9.017, 14.34], [8.493, 9.715, 22.446], [8.606, 4.637, 13.17], [4.612, 9.708, 23.932], [5.589, 3.113, 14.332], [10.186, 0.98, 19.919], [6.055, 2.726, 20.095], [6.373, 1.038, 18.227], [2.318, 6.217, 18.608], [2.886, 6.18, 16.568], [4.941, 8.1, 19.856], [0.658, 0.953, 23.543], [2.126, 9.623, 18.661], [7.378, 0.966, 22.163], [0.83, 6.226, 20.084], [8.684, 7.934, 18.198], [5.91, 0.961, 23.556], [7.218, 6.44, 18.043], [3.25, 6.199, 22.452], [6.078, 9.778, 20.079], [1.803, 9.701, 23.97], [6.054, 6.384, 19.772], [4.612, 6.202, 23.934], [3.566, 6.246, 20.272], [1.805, 6.198, 23.97], [0.03, 3.686, 15.849], [7.058, 6.214, 23.984], [1.808, 2.7, 23.97], [8.8, 6.14, 20.195], [4.662, 4.458, 21.968], [0.661, 7.951, 23.547], [4.659, 0.956, 21.971], [0.66, 4.451, 23.546], [2.295, 2.774, 18.75], [3.655, 0.925, 18.263], [4.616, 2.71, 23.925], [6.582, 4.455, 18.313], [7.552, 2.682, 18.644], [10.045, 7.88, 19.784], [1.087, 1.02, 18.403], [4.986, 0.984, 19.862], [3.706, 4.362, 18.427], [10.222, 4.528, 19.893], [9.905, 0.965, 21.959], [3.525, 2.59, 20.331], [9.91, 7.96, 21.963], [4.663, 7.95, 21.974], [9.863, 9.714, 23.917], [5.909, 4.461, 23.558], [8.496, 6.214, 22.452], [1.019, 7.928, 18.261], [7.381, 7.962, 22.166], [7.058, 2.712, 23.978], [7.055, 9.712, 23.975], [8.735, 9.698, 20.215], [5.074, 4.542, 19.834], [6.129, 8.286, 18.043], [2.132, 0.951, 22.155], [9.864, 6.209, 23.925], [9.194, 4.042, 18.194], [8.494, 2.715, 22.447], [3.248, 9.702, 22.453], [8.74, 2.729, 20.332], [7.564, 9.809, 18.457], [0.712, 9.662, 20.095], [9.907, 4.463, 21.962], [2.136, 7.95, 22.162], [7.38, 4.468, 22.168], [2.132, 4.45, 22.157], [1.226, 4.481, 18.275], [9.866, 2.711, 23.919], [5.911, 7.958, 23.561], [3.248, 2.702, 22.448], [8.55, 8.336, 15.042], [10.394, 1.145, 16.157], [3.492, 9.74, 20.279], [4.872, 2.978, 12.541], [8.069, 10.063, 16.453], [2.233, 10.119, 16.596], [1.863, 5.66, 12.091], [6.621, 0.936, 14.933], [2.505, 2.299, 16.537], [4.068, 8.061, 14.626], [8.947, 1.058, 18.348], [3.569, 8.049, 18.327], [4.399, 7.533, 16.461], [0.805, 2.77, 20.159], [8.587, 5.642, 16.286], [5.757, 6.634, 13.172], [6.824, 4.97, 14.575], [2.235, 4.306, 15.424], [5.26, 6.087, 10.848], [7.883, 6.178, 11.096]]}, "structure_after_r2SCAN": {"cell_angstrom": [10.5, 10.5, 29.0], "elements": "Si O O O O Si O Si O O O O O O O O Si O O O O Si Si O Si Si Si Si O O O O O O O O O Si O O O Si Si O O O Si O Si Si Si Si O O Si O O O O O O O Si Si O O Si Si O Si O O Hf O O O Hf O O Hf O Hf Hf Hf O O O Hf Hf Hf O O O O O O O O O O O Hf O Hf Hf O O O Hf Hf O Hf O Hf O O O O O Hf Hf O O O O O Hf O O O O Hf Hf O Hf O O O O O O O Hf Hf Pr Pr O Sc O O O Pr O O O O Sc O O O Pr Pr Pr O", "tags": "11111001100110100000000001110111011111111100100110011011011010110000000121211111112121121212121212212222112111111121222221222111221221112222122211111111111111111111", "positions_angstrom": [[1.626, 9.628, 11.303], [7.845, 2.991, 16.065], [8.984, 0.09, 13.995], [2.056, 8.062, 11.032], [4.182, 0.161, 10.219], [8.188, 0.898, 6.665], [1.486, 5.811, 5.016], [4.327, 10.31, 11.804], [10.231, 6.869, 10.877], [5.612, 6.841, 7.012], [10.018, 4.666, 8.275], [8.934, 3.671, 10.587], [5.989, 6.488, 16.153], [2.063, 1.444, 7.636], [8.578, 8.8, 10.36], [3.98, 1.221, 5.687], [5.26, 0.381, 6.258], [0.76, 6.857, 7.331], [5.217, 0.581, 7.858], [10.128, 4.132, 5.769], [8.543, 2.496, 6.991], [6.962, 6.324, 7.811], [1.515, 7.2, 5.925], [6.756, 0.891, 5.853], [4.861, 9.972, 8.966], [1.287, 6.646, 10.901], [10.15, 2.572, 10.632], [3.085, 0.872, 16.361], [9.312, 0.175, 5.69], [2.771, 10.311, 12.225], [1.076, 3.282, 11.04], [3.723, 4.143, 10.969], [3.102, 7.544, 6.139], [0.292, 9.735, 12.188], [5.205, 0.944, 12.524], [4.913, 8.799, 12.012], [6.243, 9.36, 9.547], [10.181, 0.554, 12.974], [1.513, 10.339, 9.848], [10.43, 1.762, 9.212], [6.322, 5.536, 9.027], [8.987, 4.155, 16.365], [1.259, 4.335, 5.729], [4.125, 8.691, 8.273], [1.69, 5.843, 9.537], [7.865, 5.227, 6.945], [2.407, 1.551, 6.005], [8.741, 7.805, 12.887], [2.294, 4.087, 11.746], [0.943, 5.465, 8.152], [9.067, 4.085, 7.024], [7.745, 9.132, 8.997], [4.357, 0.573, 15.505], [0.387, 9.993, 7.555], [8.812, 7.489, 11.345], [0.704, 1.309, 13.946], [1.448, 0.438, 5.31], [9.676, 1.517, 11.756], [6.413, 4.132, 11.703], [7.754, 7.709, 8.244], [2.808, 3.483, 13.166], [8.077, 10.421, 8.01], [8.021, 4.586, 11.604], [5.224, 8.114, 13.495], [0.643, 8.482, 5.372], [5.111, 9.277, 5.933], [0.287, 9.986, 5.932], [4.492, 8.036, 6.817], [2.027, 2.975, 5.272], [0.948, 0.635, 8.556], [1.867, 4.512, 7.232], [6.342, 9.017, 14.249], [8.302, 9.773, 22.218], [8.569, 4.606, 13.099], [4.421, 9.766, 23.704], [5.492, 3.089, 14.215], [10.01, 1.061, 19.704], [5.863, 2.77, 19.884], [6.173, 1.091, 17.996], [2.144, 6.266, 18.381], [2.733, 6.192, 16.356], [4.748, 8.164, 19.636], [0.467, 1.012, 23.315], [1.943, 9.684, 18.431], [7.187, 1.024, 21.934], [0.644, 6.281, 19.869], [8.543, 8.011, 17.933], [5.719, 1.019, 23.328], [7.075, 6.498, 17.912], [3.059, 6.257, 22.224], [5.886, 9.846, 19.874], [1.612, 9.759, 23.742], [5.863, 6.448, 19.584], [4.421, 6.261, 23.705], [3.378, 6.314, 20.046], [1.614, 6.256, 23.742], [-0.164, 3.631, 15.672], [6.866, 6.273, 23.756], [1.616, 2.758, 23.741], [8.594, 6.202, 19.91], [4.471, 4.516, 21.74], [0.469, 8.01, 23.319], [4.467, 1.014, 21.743], [0.468, 4.509, 23.318], [2.112, 2.837, 18.52], [3.455, 0.914, 18.017], [4.424, 2.768, 23.697], [6.415, 4.522, 18.135], [7.351, 2.732, 18.444], [9.884, 7.938, 19.55], [0.9, 1.101, 18.197], [4.783, 1.037, 19.626], [3.532, 4.413, 18.227], [10.047, 4.583, 19.67], [9.714, 1.024, 21.731], [3.332, 2.619, 20.096], [9.719, 8.018, 21.735], [4.472, 8.009, 21.746], [9.672, 9.773, 23.689], [5.718, 4.519, 23.33], [8.304, 6.272, 22.223], [0.859, 7.966, 18.049], [7.189, 8.021, 21.938], [6.867, 2.77, 23.75], [6.864, 9.77, 23.747], [8.553, 9.739, 20.005], [4.896, 4.597, 19.623], [5.979, 8.326, 17.867], [1.94, 1.009, 21.927], [9.673, 6.267, 23.696], [9.017, 4.056, 17.99], [8.302, 2.773, 22.219], [3.057, 9.76, 22.225], [8.555, 2.796, 20.122], [7.383, 9.873, 18.278], [0.528, 9.723, 19.852], [9.716, 4.521, 21.734], [1.945, 8.008, 21.934], [7.189, 4.526, 21.939], [1.941, 4.509, 21.928], [1.045, 4.544, 18.042], [9.675, 2.769, 23.691], [5.72, 8.016, 23.332], [3.057, 2.761, 22.22], [8.384, 8.325, 15.011], [10.199, 1.163, 15.97], [3.297, 9.793, 20.053], [4.809, 2.93, 12.442], [7.926, 10.164, 16.303], [1.933, 10.21, 16.36], [1.801, 5.636, 12.078], [6.454, 0.932, 14.836], [2.369, 2.367, 16.328], [3.927, 8.034, 14.423], [8.749, 1.125, 18.169], [3.398, 8.111, 18.082], [4.264, 7.529, 16.258], [0.632, 2.846, 19.948], [8.486, 5.678, 16.078], [5.705, 6.612, 13.084], [6.722, 4.949, 14.45], [1.981, 4.33, 15.209], [5.204, 6.029, 10.81], [7.827, 6.175, 11.052]]}, "notes_on_the_results": {"known_limit": "Where our DFT code holds a lanthanide's 4f shell in the core, it uses pslibrary's PAW files with an added f projector. That projector was set by agreement with VASP, so a repeat in VASP isn't wholly independent. "}, "run_times": ["melt and quench of 2 cells with the learned potential PET-MAD, 64 runs (164 atoms): 2,229 to 6,141 s each on 4 vCPUs (AMD EPYC, Intel Xeon).", "r²SCAN relaxation in our DFT code, 128 runs (164 atoms): 141 to 1,591 s each on 16 vCPUs (AMD EPYC, Intel Xeon).", "HSE06 single point in our DFT code, 4 runs (164 atoms): 401 to 1,098 s each on 16 vCPUs (AMD EPYC, Intel Xeon)."]}